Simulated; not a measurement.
{"formula": "BaAu2SnS4", "space_group": "I222", "property": "Seebeck coefficient against doping and temperature", "of": {"carriers": "electrons"}, "method": {"name": "Boltzmann equation at a constant relaxation time, on r²SCAN's bands with spin–orbit coupling and without rVV10", "program": "Our DFT code and BoltzTraP2 26.3.1", "known_error": "In our tests on 18 doped crystals with gaps under 1 eV in r²SCAN, it missed 76 measured coefficients by 24 μV/K in the median, and nine in ten by under 100."}, "notes": ["BoltzTraP2 interpolated the bands from 146 k-points that symmetry leaves distinct, and misses further points near the edges by about 1 meV.", "Each mass is that of one parabolic band with as many electrons and the same conductivity or Seebeck coefficient. Those are of the electrons alone, and count the undoped crystal's own among them.", "The values without an axis are for grains of all orientations side by side.", "While one sign of carrier conducts, the coefficient depends on how the relaxation time changes with energy, and not on its length. The second set of values has scattering in proportion to the density of states, which in doped crystals missed measurements by more, nearly always falling short, and sometimes had the wrong sign.", "Doping only moves the Fermi level in the static crystal's bands, which is crude at 10²¹ per cm³. Phonon drag and polarons are left out, and whether the crystal can be so doped or so heated isn't calculated."], "caution": "Some of these results are doubtful; see the notes after them.", "structure": {"cell": {"a": 6.533, "b": 7.811, "c": 8.136}, "sites": [["Ba", "2a", 0, 0, 0], ["Au", "4j", 0, 0.5, 0.1806], ["Sn", "2c", 0, 0, 0.5], ["S", "8k", 0.2125, 0.1758, 0.323]], "relaxed_in": "r²SCAN+rVV10", "starting_structure": "a calculated one, made by putting other elements into a structure from the Materials Project or the Crystallography Open Database and relaxing it with the learned potential PET-OMat"}, "values": {"net_doping_per_cm3": [1e+18, 1e+19, 1e+20, 1e+21], "seebeck_coefficient_microvolt_per_K": {"300 K": [-382, -193, -57, -42], "600 K": [-474, -279, -115, -62], "900 K": [-529, -348, -175, -79]}, "seebeck_coefficient_with_scattering_by_density_of_states_microvolt_per_K": {"300 K": [-334, -149, -24, 66], "600 K": [-416, -222, -53, 70], "900 K": [-464, -276, -94, 48]}, "seebeck_coefficient_by_axis_microvolt_per_K": {"a": {"300 K": [-385, -195, -58, -45], "600 K": [-476, -281, -116, -65], "900 K": [-540, -351, -177, -82]}, "b": {"300 K": [-380, -191, -55, -43], "600 K": [-469, -274, -109, -62], "900 K": [-511, -342, -168, -80]}, "c": {"300 K": [-381, -192, -59, -38], "600 K": [-475, -280, -119, -57], "900 K": [-530, -351, -178, -73]}}, "conductivity_over_relaxation_time_1e18_per_ohm_m_s": {"300 K": [0.064, 0.64, 5.6, 23], "600 K": [0.059, 0.58, 5.0, 20], "900 K": [0.047, 0.45, 3.8, 17]}, "conductivity_over_relaxation_time_by_axis_1e18_per_ohm_m_s": {"a": {"300 K": [0.08, 0.8, 7.2, 31], "600 K": [0.074, 0.73, 6.4, 26], "900 K": [0.06, 0.58, 4.9, 22]}, "b": {"300 K": [0.058, 0.57, 4.8, 17], "600 K": [0.051, 0.51, 4.2, 15], "900 K": [0.04, 0.39, 3.2, 13]}, "c": {"300 K": [0.056, 0.55, 4.8, 23], "600 K": [0.051, 0.5, 4.3, 19], "900 K": [0.041, 0.4, 3.4, 15]}}, "undoped_seebeck_coefficient_microvolt_per_K": {"600 K": -133, "900 K": -31}, "undoped_seebeck_coefficient_with_scattering_by_density_of_states_microvolt_per_K": {"600 K": -428, "900 K": -228}, "undoped_seebeck_coefficient_by_axis_microvolt_per_K": {"a": {"600 K": -616, "900 K": -383}, "b": {"600 K": 175, "900 K": 200}, "c": {"600 K": -55, "900 K": 10}}, "undoped_conductivity_over_relaxation_time_1e18_per_ohm_m_s": {"600 K": 0.00022, "900 K": 0.0093}, "undoped_conductivity_over_relaxation_time_by_axis_1e18_per_ohm_m_s": {"a": {"600 K": 0.00019, "900 K": 0.0082}, "b": {"600 K": 0.00025, "900 K": 0.011}, "c": {"600 K": 0.0002, "900 K": 0.0086}}, "undoped_carriers_of_each_sign_per_cm3": {"600 K": 2100000000000000.0, "900 K": 1.1e+17}, "fermi_level_above_the_conduction_band_bottom_eV": {"300 K": [-0.05, 0.02, 0.17, 0.44], "600 K": [-0.16, -0.03, 0.15, 0.4], "900 K": [-0.3, -0.12, 0.09, 0.35]}, "conductivity_mass_in_electron_masses": {"300 K": [0.44, 0.44, 0.51, 1.2], "600 K": [0.48, 0.49, 0.57, 1.4], "900 K": [0.61, 0.62, 0.74, 1.7]}, "seebeck_mass_in_electron_masses": {"300 K": [0.42, 0.42, 0.42, 1.4], "600 K": [0.43, 0.43, 0.46, 1.1], "900 K": [0.49, 0.5, 0.55, 0.91]}, "highest_power_factor_over_relaxation_time_1e10_W_per_m_K2_s": {"300 K": 4.1, "600 K": 7.8, "900 K": 12}, "doping_at_that_power_factor_per_cm3": {"300 K": 1e+21, "600 K": 9e+20, "900 K": 3e+20}, "seebeck_coefficient_at_that_power_factor_microvolt_per_K": {"300 K": -42, "600 K": -64, "900 K": -125}, "with_a_coefficient_of_at_least_100_microvolt_per_K": {"highest_power_factor_over_relaxation_time_1e10_W_per_m_K2_s": {"300 K": 2.6, "600 K": 6.7}, "doping_at_that_power_factor_per_cm3": {"300 K": 2e+19, "600 K": 7e+19}, "seebeck_coefficient_at_that_power_factor_microvolt_per_K": {"300 K": -138, "600 K": -139}}, "gap_of_these_bands_eV": 0.99}, "ground_state": {"method": "r²SCAN+rVV10", "program": "our DFT code", "energy_above_hull_meV_per_atom": 24, "magnetic_order": "none"}, "repeats": [{"of": "Boltzmann transport at a constant relaxation time", "report": ["It rests on VASP's bands in r²SCAN, with spin–orbit coupling. Only the bands were repeated. Any amount by which they were moved apart is set by the first code's gaps, and is unchecked. The interpolation, the sums and what is assumed of the scattering are the same for both codes.", "The bands then have a gap of 1.02 eV.", "At the same dopings, the Seebeck coefficients in μV/K are −382, −193, −57 and −43 at 300 K; −474, −279, −116 and −63 at 600 K; −535, −350, −176 and −80 at 900 K.", "Undoped, the coefficient is −139 at 600 K; −29 at 900 K.", "The doped conductivities over the relaxation time, in 10¹⁸/(Ω m s), are 0.065, 0.64, 5.6 and 23 at 300 K; 0.059, 0.58, 4.9 and 20 at 600 K; 0.046, 0.45, 3.8 and 17 at 900 K."], "run_times": {"this_calculation": ["BoltzTraP2, band interpolation and Boltzmann transport (8 atoms, 8 bands, 146 irreducible k-points): 4 s on 4 vCPUs (AMD EPYC).", "BoltzTraP2, band interpolation and search for valleys (8 atoms, 8 bands, 146 irreducible k-points): 3 s on 4 vCPUs (AMD EPYC)."]}}], "notes_on_the_results": {"notes": ["The undoped crystal's own electrons and holes change the coefficient by 10 μV/K or more up to 10¹⁸ per cm³ at 900 K, and the second set's often at heavier doping and lower temperature too. Those values hang on the gap, and on giving electrons and holes the same relaxation time. r²SCAN usually makes a gap too narrow. HSE06 gives these bands a gap of 1.46 eV.", "The bands have a gap of 0.99 eV, against a gap of 1.04 eV without spin–orbit coupling.", "Within 0.3 eV of their bottom, the conduction bands have minima at Γ (one valley).", "The undoped values hang on the gap, and the coefficient above all on the assumption that electrons and holes have the same relaxation time. At 600 K they hold only for a perfect crystal, since a real one's defects can outnumber so few carriers. At 300 K the gap is too wide for the sums to give them.", "The highest power factor is sought among the dopings of 10¹⁷ to 10²¹ per cm³ that give the coefficient the carriers' own sign, and leave the Fermi level within 0.5 eV of the gap. At 300 K it is still rising at one of those limits. At 300 and 600 K its coefficient is under 100 μV/K in size, so the carriers' own conduction of heat would leave a poor thermoelectric.", "The remaining notes are on the crystal's structure and ground state.", "The crystal lies 24 meV per atom above another structure of this formula, one from OQMD in space group C222_1.", "At its size, the gap in r²SCAN+rVV10 is typically 20 to 40% too narrow, by our tests, and can be under half the real one."]}, "run_times": {"this_property": ["Our DFT code, r²SCAN single point, 2 runs (8 atoms): 8 s (45 k-points) and 14 s (192 k-points) on 4 vCPUs (AMD EPYC).", "Our DFT code, r²SCAN single point with band energies, 2 runs (8 atoms, 45 k-points): 10 s (bands at 8 k-points) and 16 s (bands at 51 k-points) on 4 vCPUs (AMD EPYC).", "Our DFT code, r²SCAN+SOC single point with band energies, 3 runs (8 atoms, 45 k-points): from 12 s (bands at 83 k-points) to 14 s (bands at 61 k-points) on 16 vCPUs, summing to 39 s.", "BoltzTraP2, band interpolation and Boltzmann transport (8 atoms, 8 bands, 146 irreducible k-points): 9 s on 4 vCPUs (Intel Xeon).", "BoltzTraP2, band interpolation and search for valleys (8 atoms, 8 bands, 146 irreducible k-points): 4 s on 4 vCPUs (Intel Xeon).", "Together these used 14 vCPU-minutes."]}}